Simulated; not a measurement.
{"formula": "MnPt2Zn2", "space_group": "Cmmm", "property": "Bader charges", "method": {"name": "r²SCAN, with Bader's analysis of the density", "program": "our DFT code", "known_error": "In our tests on over 100 crystals, our DFT code's and VASP's mean charges of an element differed by 0.01 e in the median, and by about 0.3 e at most, in perchlorates, where our DFT code's match a calculation with all the electrons."}, "notes": ["A Bader charge is not an oxidation state: in a salt it's usually smaller, and in an alloy it also counts how the atoms share the space.", "Our own script averages the atoms' charges, and gives any maximum of the density on a bond between two like atoms of a non-metal or metalloid to those atoms.", "Electrons between the atoms, as in an electride, count as an atom's unless the density has a maximum there.", "The values leave out spin–orbit coupling.", "The remaining notes are on the crystal's structure and ground state.", "r²SCAN can give a metal moments that are too large, or that the real one lacks, and can choose the wrong order."], "values": {"mean_charges_e": {"Mn": 0.93, "Pt": -0.9, "Zn": 0.43}, "mean_basin_volumes_Å3": {"Mn": 10.7, "Pt": 19.5, "Zn": 11.2}}, "structure": {"cell": {"a": 3.85, "b": 13.502, "c": 2.773}, "sites": [["Mn", "2a", 0, 0, 0], ["Pt", "4j", 0, 0.3903, 0.5], ["Zn", "4i", 0, 0.1954, 0]], "relaxed_in": "r²SCAN", "starting_structure": "a calculated one from the Alexandria database"}, "ground_state": {"method": "r²SCAN", "program": "our DFT code", "energy_above_hull_meV_per_atom": 77, "magnetic_order": "antiferromagnetic"}, "run_times": {"this_property": ["Our DFT code, r²SCAN single point with Bader charges (10 atoms, 800 k-points, spin-polarised): 26 s on 16 vCPUs (AMD EPYC)."]}}